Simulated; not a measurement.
{"formula": "Pb2Sb2O7", "space_group": "Ima2", "property": "effective masses", "method": {"name": "r²SCAN without spin–orbit coupling or phonons, as the bare bands' conductivity masses, averaged over each edge's carriers at 300 K", "program": "The DFT code and BoltzTraP2 26.3.1", "known_error": "We have no test on bands as narrow as its holes', whose masses depend strongly on the functional, and whose real carriers often hop as small polarons, while in our tests the electrons' masses of 12 semiconductors were 8% off HSE06's."}, "notes": ["A carrier's mass is the harmonic mean over directions.", "The distance to the next band is the least at one k-point, among the states within 0.1 eV of the edge.", "Spin–orbit coupling on its heavy atoms can change the masses markedly.", "Coordinates of k are in the reciprocal axes of the conventional cell.", "The remaining notes are on the crystal's structure and ground state.", "The gap in r²SCAN is typically 20 to 30% too narrow, by our tests."], "structure": {"cell": {"a": 10.47, "b": 7.903, "c": 7.505}, "sites": [["Pb", "4a", 0, 0, 0], ["Pb", "4b", 0.25, 0.2072, 0.2797], ["Sb", "4a", 0, 0, 0.5134], ["Sb", "4b", 0.25, 0.7477, 0.2613], ["O", "4b", 0.25, 0.6587, 0.5122], ["O", "8c", 0.0891, 0.2136, 0.5063], ["O", "8c", 0.1159, 0.577, 0.2132], ["O", "8c", 0.1215, 0.572, 0.8142]], "relaxed_in": "r²SCAN", "starting_structure": "a calculated one from the Materials Project"}, "values": {"electron_mass_mₑ": 0.86, "electron_masses_by_direction_mₑ": {"along b": 0.84, "along c": 0.85, "along a": 0.88}, "electron_density_of_states_mass_mₑ": 1.3, "effective_density_of_conduction_states_at_300_K_per_cm3": 3.8e+19, "conduction_bottom_at": "near k = (0, 0.33, 0)", "distance_to_the_next_conduction_band_eV": 0.55, "hole_mass_mₑ": 3.1, "hole_masses_by_direction_mₑ": {"along b": 1.5, "along c": 5.9, "along a": 9.0}, "hole_density_of_states_mass_mₑ": 5.8, "effective_density_of_valence_states_at_300_K_per_cm3": 3.5e+20, "valence_top_at": "near k = (0, 0, 0.25)", "distance_to_the_next_valence_band_eV": 0.0}, "ground_state": {"method": "r²SCAN", "program": "dft", "energy_above_hull_meV_per_atom": 4, "magnetic_order": "none"}, "run_times": {"this_property": ["r²SCAN single point with band energies, 5 runs (22 atoms, 3×3×3 k-mesh): from 17 s (bands at 38 k-points) to 3.6 min (bands at 320 k-points) on 16 vCPUs (AMD EPYC), summing to 6.0 min.", "r²SCAN single point with band energies (22 atoms, 3×3×3 k-mesh, bands at 2 k-points): 14 s on 4 vCPUs (AMD EPYC).", "BoltzTraP2, band interpolation and Boltzmann transport (22 atoms, 5 bands, 496 irreducible k-points): 7 s on 4 vCPUs (AMD EPYC).", "Together these used 98 vCPU-minutes."]}}